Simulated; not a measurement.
{"formula": "NpFeC2", "space_group": "Amm2", "property": "electric field gradients and quadrupole couplings", "method": {"name": "r²SCAN", "program": "dft", "known_error": "In our tests on 74 crystals, none a known magnet or with a U, 83 quadrupole couplings lay typically 10% from the measured ones, but small ones can be far off, and in four salts with nearly degenerate d orbitals Fe's Mössbauer splittings were mostly 1.6 to 3 times too large."}, "notes": ["The gradients are for atoms at rest. Vzz is the tensor's principal value of largest size.", "Spin–orbit coupling is left out, which can move the gradients at and beside Np. In our tests it moved some heavy elements' by next to nothing, and Bi's in Bi₂Se₃ by over half.", "The remaining notes are on the crystal's structure and ground state.", "r²SCAN puts the magnetic metals Cr, Fe and Co too low in energy beside many of their compounds, so one that has been made can seem unstable, most of all where that element is among its competing phases.", "A partly filled 5f shell has several states in r²SCAN, and a calculation can end in one that is up to 0.1 eV per atom above the lowest, with another gap and another ranking of the magnetic orders. In our tests, r²SCAN's volumes for metals with moments on uranium, plutonium or americium ran from 6% too small to 15% too large.", "The ground state's moments on neptunium are the spins alone, without the orbital moments that spin–orbit coupling brings. The real moments on neptunium, and their order, may be quite different, and in many such metals they vanish.", "DFT can miss strong correlation in the 5f bands of neptunium, so the real states at the Fermi level may be quite different.", "r²SCAN can give a metal moments that are too large, or that the real one lacks, and can choose the wrong order."], "caution": "Some of these results are doubtful; see the notes after them.", "values": {"sites": {"Np": {"Vzz_1e21_V_per_m2": null}, "Fe": {"Vzz_1e21_V_per_m2": 8.74, "asymmetry": 0.69}, "C": {"Vzz_1e21_V_per_m2": 1.72, "asymmetry": 0.92, "Vzz_axis": "along a"}}}, "structure": {"cell": {"a": 3.702, "b": 4.571, "c": 5.951}, "sites": [["Np", "2a", 0, 0, 0], ["Fe", "2b", 0.5, 0, 0.4036], ["C", "4e", 0.5, 0.1557, 0.7125]], "relaxed_in": "r²SCAN", "starting_structure": "a calculated one, made by putting other elements into a structure from the Materials Project or the Crystallography Open Database and relaxing it with the learned potential PET-OMat"}, "ground_state": {"method": "r²SCAN", "program": "dft", "energy_above_hull_meV_per_atom": 38, "magnetic_order": "antiferromagnetic", "kind_of_order_is_decided_in_this_method": false}, "notes_on_the_results": {"notes": ["In 10²¹ V/m², Vzz comes out as −15.5 (asymmetry 0.78) at Np. That isn't given as a value, since the f shell may be partly filled, and this calculation can't be relied on for which of its orbitals are filled.", "By Löwdin's projections, C's p orbital along the axis of Vzz holds 1.05 electrons, and the two across it 1.12 each on average. These counts move charge from anions to cations, so they compare only between sites with like neighbours, and to about 0.03 electron. In our tests an imbalance of under 0.2 electron followed the gradient poorly.", "At Fe, a coarser mesh of k-points may change the gradient by up to a quarter, or by 0.04 × 10²¹ V/m² where it is small.", "The gradients are those of the magnetic state, whose order, uneven filling of the orbitals or slight distortion can give a site a gradient or an asymmetry that the structure's symmetry forbids. Where it makes a site's atoms differ, the largest is given. Vzz runs from +1.33 to +1.72 at C.", "Where the asymmetry is near 1, Vzz's sign and axis say little.", "The remaining notes are on the crystal's structure and ground state.", "The magnetic order is undecided, since the lowest states are too close to rank with confidence.", "In its magnetic order, a distortion strains the crystal by up to 0.7% and shifts atoms by up to 0.03 Å, which is averaged out in the structure that is given."]}, "run_times": {"this_property": ["r²SCAN single point with electric field gradients, 2 runs (8 atoms, spin-polarised): 3.8 min (1,836 k-points) and 5.7 min (3,888 k-points) on 16 vCPUs (Intel Xeon).", "r²SCAN single point (8 atoms, 910 k-points, spin-polarised): 70 s on 16 vCPUs (Intel Xeon).", "Together these used 2.8 vCPU-hours."]}}